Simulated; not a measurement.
{"formula": "CeMo2O8", "space_group": "P-3m1", "property": "orbital make-up of the electronic states", "method": {"name": "r²SCAN+rVV10, with Löwdin's projections of the states", "program": "our DFT code", "known_error": "In our tests on 61 crystals, our DFT code and VASP agreed within 0.05 eV on a centre and 1 point on a share nine times in ten, but another choice of orbitals often changes a share by 10 to 60% of itself, and typically moves a centre by 0.1 eV, or by 0.3 for an early metal's d and 0.7 for a metal's p."}, "notes": ["Our DFT code projects the states on free atoms' orbitals, made orthogonal by Löwdin's method, and our own script averages over energy, so counts and shares are approximate.", "A shell's centre is the mean energy of the middle 80% of its filled states, over all its element's atoms, and its marks are the means around their 10% and 90% points. Its count includes its share of the bonds, so a formally empty shell has one too.", "What a shell has below the lowest energy that is counted, as in the 2s bands of N, O and F, is left out, so its count can be short.", "Energies are from the valence-band top, and states are counted down to −12 eV. A shell may have gaps between its marks, so its centre is a mean and needn't be a level. Weight in a distant band can pull a mark far out, and the centre too.", "The shares of the highest filled and the lowest empty state are means over any states that are degenerate with them. Those within 0.3 eV can differ, since a flatter band nearby can outweigh that state.", "The rest of the states lies in shells that aren't named, such as most elements' outer s, or in no orbital, as between the atoms. Most metals' empty p shells aren't projected on, so their neighbours' counts and shares take in part of that weight.", "The d shell of Ce is wide enough to take in part of the neighbours' states, so its weight in the filled states can be too high.", "These states are calculated without spin–orbit coupling, which would split Ce 4f.", "The remaining notes are on the crystal's structure and ground state.", "The gap in r²SCAN+rVV10 is typically 20 to 30% too narrow, by our tests."], "caution": "The crystal's structure or ground state is in some doubt; see the notes after the results.", "values": {"filled_shells": {"Ce 5d": {"electrons_per_atom": 1.3, "centre_eV": -2.7, "lower_mark_eV": -4.3, "upper_mark_eV": -0.8}, "Ce 4f": {"electrons_per_atom": 0.8, "centre_eV": -1.29, "lower_mark_eV": -3.2, "upper_mark_eV": -0.3}, "Mo 4d": {"electrons_per_atom": 3.4, "centre_eV": -3.34, "lower_mark_eV": -4.2, "upper_mark_eV": -2.4}, "O 2p": {"electrons_per_atom": 4.6, "centre_eV": -1.63, "lower_mark_eV": -3.8, "upper_mark_eV": -0.2}}, "shares_within_0.3_eV_of_the_valence_band_top_percent": {"O 2p": 96, "Ce 4f": 2, "Mo 4d": 1, "the rest": 2}, "shares_within_0.3_eV_of_the_conduction_band_bottom_percent": {"Ce 4f": 95, "O 2p": 3, "Mo 4d": 1}, "shares_of_the_highest_filled_state_percent": {"O 2p": 94, "Ce 4f": 1, "the rest": 4}, "shares_of_the_lowest_empty_state_percent": {"Ce 4f": 100}}, "structure": {"cell": {"a": 6.279, "c": 4.84}, "sites": [["Ce", "1a", 0, 0, 0], ["Mo", "2d", "1/3", "2/3", 0.3449], ["O", "2d", "1/3", "2/3", 0.6972], ["O", "6i", 0.1754, 0.8246, 0.2415]], "relaxed_in": "r²SCAN+rVV10", "starting_structure": "a calculated one from the Alexandria database"}, "ground_state": {"method": "r²SCAN+rVV10", "program": "our DFT code", "energy_above_hull_meV_per_atom": 52, "magnetic_order": "none"}, "notes_on_the_results": {"notes": ["The remaining notes are on the crystal's structure and ground state.", "The crystal's relaxation moved far from the starting structure."]}, "run_times": {"this_property": ["Our DFT code, r²SCAN+rVV10 single point with density of states (11 atoms, 5×5×5 k-mesh, 1,200-point k-mesh for the density of states): 17 s on 16 vCPUs (Intel Xeon)."]}}